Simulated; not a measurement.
{"series": "Rh in silicides, on a metal's site", "what_changes": "the host", "about": "These values are gathered from the members' own records, and the series may have further members that aren't given here. A pair of members is compared in the methods that have both. The methods disagree on it if two put it in opposite orders, each by more than any stated margin, and it's otherwise too close to tell if one is within that margin. Signs are counted likewise. A percentage is null where the mean size is within the margin. Agreement between methods doesn't show that they're right.", "quantities": [{"quantity": "the solution energy from the guest's element, with the replaced atom going to its own pure element, in eV", "methods_and_checks": [{"for": ["C49 TiSi₂ (Ti site)", "TiSi (Ti site)", "TiSi₂ (Ti site)", "Ti₅Si₃ (Ti site)", "CoSi₂ (Co site)", "NiSi (Ni site)", "NiSi₂ (Ni site)", "Ni₂Si (Ni site)", "Ni₃Si (Ni site)", "ZrSi₂ (Zr site)", "NbSi₂ (Nb site)", "MoSi₂ (Mo site)", "Mo₃Si (Mo site)", "CsCl-type RuSi (Ru site)", "Pd₂Si (Pd site)", "TaSi₂ (Ta site)", "WSi₂ (W site)", "IrSi (Ir site)"], "about": "Calculated in the DFT code at 0 K, at r²SCAN's structures, which began from a learned potential's search. The other methods are single points. These solution energies haven't been checked against measurements."}, {"for": ["VSi₂ (V site)", "CoSi (Co site)"], "about": "The other methods are single points. These solution energies haven't been checked against measurements."}], "members": [{"member": "C49 TiSi₂ (Ti site)", "r²SCAN": 1.9, "PBEsol": 1.93, "RPBE": 1.66, "optB86b-vdW": 1.86}, {"member": "TiSi (Ti site)", "r²SCAN": 1.41, "PBEsol": 1.36, "RPBE": 1.24, "optB86b-vdW": 1.38}, {"member": "TiSi₂ (Ti site)", "r²SCAN": 0.64, "PBEsol": 0.58, "RPBE": 0.55, "optB86b-vdW": 0.64}, {"member": "Ti₅Si₃ (Ti site)", "r²SCAN": 0.01, "PBEsol": -0.01, "RPBE": 0.01, "optB86b-vdW": 0.06}, {"member": "VSi₂ (V site)"}, {"member": "CoSi (Co site)"}, {"member": "CoSi₂ (Co site)", "r²SCAN": -0.2, "PBEsol": 0.14, "RPBE": -0.04, "optB86b-vdW": 0.11}, {"member": "NiSi (Ni site)", "r²SCAN": -0.68, "PBEsol": -0.5, "RPBE": -0.64, "optB86b-vdW": -0.55}, {"member": "NiSi₂ (Ni site)", "r²SCAN": -0.73, "PBEsol": -0.56, "RPBE": -0.62, "optB86b-vdW": -0.55}, {"member": "Ni₂Si (Ni site)", "r²SCAN": -0.37, "PBEsol": -0.26, "RPBE": -0.39, "optB86b-vdW": -0.32}, {"member": "Ni₃Si (Ni site)", "r²SCAN": 0.19, "PBEsol": 0.29, "RPBE": 0.15, "optB86b-vdW": 0.25}, {"member": "ZrSi₂ (Zr site)", "r²SCAN": 2.07, "PBEsol": 2.23, "RPBE": 1.93, "optB86b-vdW": 2.16}, {"member": "NbSi₂ (Nb site)", "r²SCAN": 1.09, "PBEsol": 0.93, "RPBE": 0.92, "optB86b-vdW": 0.97}, {"member": "MoSi₂ (Mo site)", "note": "Its own record lists a doubt.", "r²SCAN": 1.14, "PBEsol": 1.04, "RPBE": 1.01, "optB86b-vdW": 1.04}, {"member": "Mo₃Si (Mo site)", "r²SCAN": 0.7, "PBEsol": 0.72, "RPBE": 0.63, "optB86b-vdW": 0.68}, {"member": "CsCl-type RuSi (Ru site)", "r²SCAN": 0.3, "PBEsol": 0.19, "RPBE": 0.2, "optB86b-vdW": 0.2}, {"member": "Pd₂Si (Pd site)", "r²SCAN": -0.2, "PBEsol": -0.05, "RPBE": -0.17, "optB86b-vdW": -0.11}, {"member": "TaSi₂ (Ta site)", "r²SCAN": 1.07, "PBEsol": 0.91, "RPBE": 0.89, "optB86b-vdW": 0.94}, {"member": "WSi₂ (W site)", "note": "Its own record lists a doubt.", "r²SCAN": 0.89, "PBEsol": 0.83, "RPBE": 0.75, "optB86b-vdW": 0.8}, {"member": "IrSi (Ir site)", "r²SCAN": -0.29, "PBEsol": -0.37, "RPBE": -0.3, "optB86b-vdW": -0.32}]}, {"quantity": "the migration barrier of the guest and a vacancy as a pair, along the easiest direction, in eV"}, {"quantity": "the activation energy at a fixed concentration of vacancies, in eV"}, {"quantity": "the binding energy of the lowest pair of the guest and a vacancy, positive where they attract, in eV"}]}